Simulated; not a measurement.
{"formula": "DyCuPb", "space_group": "P6_3mc", "property": "Seebeck coefficient against doping and temperature", "of": {"carriers": "electrons"}, "method": {"name": "Boltzmann equation at a constant relaxation time, on HSE06's bands without spin–orbit coupling, as our own script fitted them to its levels and r²SCAN's", "program": "Our DFT code and BoltzTraP2 26.3.1", "known_error": "In our tests on five undoped semimetals at 300 K, it had the wrong sign in two, and missed the measured coefficients by 8 to 79 μV/K, while it gave another, Fe₂VAl, a false gap of about 1 eV. In later tests with our DFT code on ScAs and WSi₂, whose bands overlap by over 1 eV, it had the right signs, and missed their small coefficients by up to 7 μV/K. Our only test on a doped crystal whose bands overlap by over 0.1 eV in r²SCAN was Cu₃SbSe₄, which is really a semiconductor, and there it missed measured coefficients by up to 370 μV/K. Those tests were with spin–orbit coupling."}, "notes": ["Each mass is that of one parabolic band with as many electrons and the same conductivity or Seebeck coefficient. Those are of the electrons alone, and count the undoped crystal's own among them.", "The values without an axis are for grains of all orientations side by side.", "While one sign of carrier conducts, the coefficient depends on how the relaxation time changes with energy, and not on its length. The second set of values has scattering in proportion to the density of states, which in doped crystals missed measurements by more, nearly always falling short, and sometimes had the wrong sign. Among undoped semimetals it had the measured sign in CoSi, NbP, NbAs, TaAs and ScAs, but on r²SCAN's bands not in Fe₂VAl.", "Doping only moves the Fermi level in the static crystal's bands, which is crude at 10²¹ per cm³. Phonon drag and polarons are left out, and whether the crystal can be so doped or so heated isn't calculated.", "The remaining notes are on the crystal's structure and ground state.", "A real form can lie above another if it is made at high pressure or temperature. DFT can also misrank two forms, as r²SCAN puts rutile above anatase, and hcp Co above bcc.", "Dy is calculated as trivalent, with its 4f electrons held in the core, so their moment and levels are left out. Its PAW file is pslibrary's, regenerated with an added f projector that was set by agreement with VASP.", "The ground state's values with spin–orbit coupling are our DFT code's without it, plus the changes that VASP finds in r²SCAN, since our DFT code can't add it with our PAW files that hold 4f electrons in the core."], "caution": "Some of these results are doubtful; see the notes after them.", "values": {"net_doping_per_cm3": [1e+18, 1e+19, 1e+20, 1e+21], "seebeck_coefficient_microvolt_per_K": {"300 K": [-11, -11, -11, -11], "600 K": [-20, -20, -20, -22], "900 K": [-26, -26, -27, -31]}, "seebeck_coefficient_with_scattering_by_density_of_states_microvolt_per_K": {"300 K": [8, 8, 8, 9], "600 K": [21, 21, 20, 19], "900 K": [30, 30, 30, 27]}, "seebeck_coefficient_by_axis_microvolt_per_K": {"a": {"300 K": [-10, -10, -10, -10], "600 K": [-19, -19, -19, -19], "900 K": [-25, -25, -26, -26]}, "c": {"300 K": [-12, -12, -13, -17], "600 K": [-23, -23, -25, -35], "900 K": [-31, -31, -35, -52]}}, "conductivity_over_relaxation_time_1e18_per_ohm_m_s": {"300 K": [100, 100, 100, 130], "600 K": [100, 100, 100, 130], "900 K": [100, 100, 100, 130]}, "conductivity_over_relaxation_time_by_axis_1e18_per_ohm_m_s": {"a": {"300 K": [130, 130, 130, 160], "600 K": [130, 130, 130, 160], "900 K": [130, 130, 130, 160]}, "c": {"300 K": [47, 47, 49, 67], "600 K": [48, 48, 49, 67], "900 K": [49, 49, 51, 69]}}, "undoped_seebeck_coefficient_microvolt_per_K": {"300 K": -11, "600 K": -20, "900 K": -26}, "undoped_seebeck_coefficient_with_scattering_by_density_of_states_microvolt_per_K": {"300 K": 8, "600 K": 21, "900 K": 30}, "undoped_seebeck_coefficient_by_axis_microvolt_per_K": {"a": {"300 K": -10, "600 K": -19, "900 K": -25}, "c": {"300 K": -12, "600 K": -23, "900 K": -31}}, "undoped_conductivity_over_relaxation_time_1e18_per_ohm_m_s": {"300 K": 100, "600 K": 100, "900 K": 100}, "undoped_conductivity_over_relaxation_time_by_axis_1e18_per_ohm_m_s": {"a": {"300 K": 130, "600 K": 130, "900 K": 130}, "c": {"300 K": 47, "600 K": 48, "900 K": 49}}, "undoped_carriers_of_each_sign_per_cm3": {"300 K": 4.4e+20, "600 K": 4.6e+20, "900 K": 4.9e+20}, "fermi_level_above_the_conduction_band_bottom_eV": {"300 K": [0.22, 0.22, 0.24, 0.4], "600 K": [0.21, 0.22, 0.23, 0.39], "900 K": [0.2, 0.2, 0.22, 0.37]}, "conductivity_mass_in_electron_masses": {"300 K": [0.32, 0.32, 0.33, 0.42], "600 K": [0.34, 0.34, 0.35, 0.44], "900 K": [0.37, 0.37, 0.38, 0.46]}, "seebeck_mass_in_electron_masses": {"300 K": [0.86, 0.86, 0.87, 0.94], "600 K": [0.88, 0.88, 0.89, 0.97], "900 K": [0.91, 0.92, 0.92, 0.99]}, "highest_power_factor_over_relaxation_time_1e10_W_per_m_K2_s": {"300 K": 1.5, "600 K": 6.0, "900 K": 12}, "doping_at_that_power_factor_per_cm3": {"300 K": 1e+21, "600 K": 1e+21, "900 K": 1e+21}, "seebeck_coefficient_at_that_power_factor_microvolt_per_K": {"300 K": -11, "600 K": -22, "900 K": -31}, "overlap_of_these_bands_eV": 1.12}, "structure": {"cell": {"a": 4.567, "c": 7.367}, "sites": [["Dy", "2a", 0, 0, 0], ["Cu", "2b", "1/3", "2/3", 0.1693], ["Pb", "2b", "1/3", "2/3", 0.7697]], "relaxed_in": "r²SCAN", "starting_structure": "a calculated one from the Materials Project"}, "ground_state": {"method": "r²SCAN", "program": "our DFT code", "energy_above_hull_meV_per_atom": 27, "magnetic_order_without_4f_moments": "none"}, "notes_on_the_results": {"notes": ["The bands are r²SCAN's, corrected by a fit to HSE06's own levels at 58 k-points. Near the edges the fit misses a point that is left out of it by about 6 meV, on average.", "The bands have an overlap of 1.12 eV, against an overlap of 0.94 eV in r²SCAN. A narrow gap or an overlap can change much with the method, and these results with it. The 4f electrons of Dy are held in the core. That leaves out their moments, which would scatter the carriers, and their levels, which may lie in the gap and trap them.", "Within 0.3 eV of their bottom, the conduction bands have minima at M (3 valleys). Valleys with a barrier of under 15 meV between them count as one.", "These bands leave out spin–orbit coupling, which our DFT code can't give with the PAW files that we made to hold 4f in the core. It would change the coefficient wherever it splits or moves a band's edge. In VASP's r²SCAN, the bands have an overlap of 0.96 eV with it, and an overlap of 0.96 eV without.", "BoltzTraP2 interpolated the bands from 665 k-points that symmetry leaves distinct, and misses further points in and around the overlap by about 3 meV.", "If the real crystal has a gap, even HSE06 may leave it too narrow or closed, since the structure was relaxed without one, which can move the bonds that set it.", "The undoped crystal's own electrons and holes change the coefficient by 10 μV/K or more up to 10²¹ per cm³ at 300 K, up to 10²¹ at 600 K and up to 10²¹ at 900 K, and the second set's often at heavier doping and lower temperature too. Those values hang on the overlap, and on giving electrons and holes the same relaxation time.", "The undoped values hang on the overlap, and the coefficient above all on the assumption that electrons and holes have the same relaxation time. At 300, 600 and 900 K the two sets disagree even in its sign, so the bands alone don't settle it.", "The highest power factor is sought among the dopings of 10¹⁷ to 10²¹ per cm³ that give the coefficient the carriers' own sign, and leave the Fermi level within 0.5 eV of the overlap. At 300, 600 and 900 K it is still rising at one of those limits. At 300, 600 and 900 K its coefficient is under 100 μV/K in size, so the carriers' own conduction of heat would leave a poor thermoelectric.", "The remaining notes are on the crystal's structure and ground state.", "The crystal lies 27 meV per atom above another structure of this formula, one built by analogy with a form of DyAuPb, in space group F-43m."]}, "run_times": {"this_property": ["Our DFT code, r²SCAN single point with band energies, 7 runs (6 atoms, 486 k-points): from 15 s (bands at 7 k-points) to 98 s (bands at 247 k-points) on 4 vCPUs (Intel Xeon), summing to 4.8 min.", "Gaussian-process model of a hybrid's correction to the bands, 3 runs: 2 to 3 s each on 4 vCPUs (AMD EPYC), summing to 7 s.", "Our DFT code, HSE06 single point with band energies, 2 runs (6 atoms, 75 k-points, light settings): 1.7 min (bands at 20 k-points) and 6.7 min (bands at 28 k-points) on 16 vCPUs (Intel Xeon).", "BoltzTraP2, band interpolation and Boltzmann transport (6 atoms, 11 bands, 665 irreducible k-points): 36 s on 4 vCPUs (AMD EPYC).", "BoltzTraP2, band interpolation and search for valleys (6 atoms, 11 bands, 665 irreducible k-points): 26 s on 4 vCPUs (AMD EPYC).", "Together these used 2.6 vCPU-hours."]}}